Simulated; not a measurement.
{"formula": "Zn2MnV3O8", "space_group": "C2/m", "property": "relaxed structure and formation energy", "method": {"name": "r²SCAN+U (U = 1.7 eV on Mn and 1 eV on V)", "program": "dft", "known_error": "On oxides and halides with a U in our tests, it missed measured formation enthalpies by 0.03 eV per atom and volumes by 1% on average. Its competing phases and elements may have used any of our builds. Put on one zero, their energies agreed within 0.13 meV per atom in nine of ten, but about one magnetic run in fifty ended in another state."}, "notes": ["A learned potential took the relaxation's first steps, and DFT finished it. No distortion of lower symmetry was looked for, except any that an order of spins or orbitals brings, so the crystal may be unstable against one.", "The hull is built from a list of measured and predicted phases of these elements, in the same method. Most of those were relaxed by a learned potential and then loosely by DFT, which in a few left the potential's cell as it was.", "The energies of the metals with a U, and of O₂, F₂ and Cl₂, each have a shift that is fitted to measured formation enthalpies.", "A label such as V1 counts that element's sites, in the structure's order.", "The formation energy is relative to hcp Zn, Mn's fitted energy, V's fitted energy and O₂'s fitted energy.", "Our list of phases has no other structure of this formula, so none was compared.", "In our tests on oxides, the gap in r²SCAN with a U missed measured ones by 0.5 eV on average, and was about as often too wide as too narrow.", "r²SCAN+U can choose the wrong magnetic order, or give one to a crystal that really has none."], "caution": "Some of these results are doubtful; see the notes after them.", "structure": {"cell": {"a": 10.347, "b": 5.896, "c": 5.89, "beta": 123.73}, "sites": [["Zn", "4i", 0.3786, 0, 0.123], ["Mn", "2a", 0, 0, 0], ["V", "2c", 0, 0, 0.5], ["V", "4f", 0.25, 0.25, 0.5], ["O", "4i", 0.2329, 0, 0.7216], ["O", "4i", 0.2565, 0, 0.284], ["O", "8j", 0.013, 0.2276, 0.253]], "relaxed_in": "r²SCAN+U (U = 1.7 eV on Mn and 1 eV on V)", "before_relaxation": {"source": "a guess, made by putting other elements into another crystal's structure, and relaxing or resizing it with learned potentials", "space_group": "C2/m", "cell": {"a": 10.332, "b": 5.882, "c": 5.905, "beta": 124.34}, "sites": [["Zn", "4i", 0.378, 0, 0.1233], ["Mn", "2a", 0, 0, 0], ["V", "2c", 0, 0, 0.5], ["V", "4f", 0.25, 0.25, 0.5], ["O", "4i", 0.234, 0, 0.7202], ["O", "4i", 0.2543, 0, 0.2792], ["O", "8j", 0.0125, 0.2278, 0.2526]]}}, "values": {"formation_energy_eV_per_atom": -2.241, "energy_above_hull_meV_per_atom": 11, "band_gap_eV": 0.58, "gap_is_direct": false, "least_direct_gap_eV": 0.61, "density_g_per_cm3": 5.18, "volume_Å3_per_atom": 10.67, "magnetic_order": "ferrimagnetic", "kind_of_order_is_decided_in_this_method": true, "net_moment_μB_per_formula_unit": 6.0, "dimensions_of_bonding": 3, "is_polar": false, "nearest_neighbours_Å": {"Mn–O": 1.95, "Zn–O": 1.96, "V–O": 1.97}, "neighbours": {"Zn": "4 O (1 at 1.96 and 3 at 1.98 Å) [ZnO₄ tetrahedron]", "Mn": "6 O (4 at 1.95 and 2 at 2.22 Å) [MnO₆ octahedron, uneven bonds, angles 83 to 97°]", "V1 and V2": "6 O at 1.97 to 2.05 Å [VO₆ octahedron, angles 82 to 98°]", "O1": "1 Zn at 1.98 Å and 3 V (1 at 2.00 and 2 at 2.04 Å)", "O2": "1 Zn at 1.96 Å, 2 V at 1.97 Å and 1 Mn at 2.22 Å", "O3": "1 Mn at 1.95 Å, 1 Zn at 1.98 Å and 2 V at 2.04 and 2.05 Å"}, "shortest_distances_of_other_pairs_Å": {"Mn–V": 2.95, "V–V": 2.95, "Zn–Mn": 3.44, "Zn–V": 3.46, "Zn–Zn": 3.53}, "lowest_mixture_of_other_formulas": [{"formula": "ZnV2O4", "space_group": "I4_1/a", "share_of_atoms": 0.636, "formation_energy_eV_per_atom": -2.34, "structure_is_from": "the Materials Project"}, {"formula": "Mn3V2O8", "space_group": "Cmce", "share_of_atoms": 0.169, "formation_energy_eV_per_atom": -2.3, "structure_is_from": "the Materials Project"}, {"formula": "ZnO", "space_group": "P6_3mc", "share_of_atoms": 0.104, "formation_energy_eV_per_atom": -1.71, "structure_is_from": "the Materials Project"}, {"formula": "Mn5VO8", "space_group": "C2/m", "share_of_atoms": 0.091, "formation_energy_eV_per_atom": -2.155, "structure_is_from": "the Materials Project"}], "energy_above_that_mixture_meV_per_atom": 11}, "notes_on_the_results": {"notes": ["Through its 4 O, Zn shares corners with 3 Mn and 9 V. Through its 6 O, Mn shares edges with 6 V, and corners with 6 Zn. Through its 6 O, each V shares edges with 2 Mn and 4 V, and corners with 6 Zn.", "The relaxed crystal is itself among the listed phases, one built by analogy with a form of LiZn₂V₃O₈.", "Occupations of the d shells' natural orbitals, out of 1 for each spin, with U = 1.7 eV on Mn and 1 eV on V: Mn, majority 1.00 × 2, 0.99, 0.98, 0.51 and minority 0.23, 0.15, 0.08, 0.06 × 2; V1, majority 0.98, 0.97, 0.26, 0.24, 0.12 and minority 0.22, 0.21, 0.11, 0.09, 0.08; V2, majority 0.98, 0.94, 0.27, 0.24, 0.17 and minority 0.23, 0.21, 0.10, 0.08, 0.07.", "The electrons with a U may settle in several states, and this is the lowest that a search found in this cell.", "The band gap is indirect, from a point near k = (0.73, 0.42, −0.55) to a point near k = (0, 0.47, 0.5). At their nearest, the two edges' k-points lie 0.26 Å⁻¹ apart. Both edges of the gap belong to the majority spin. The least direct gap within one spin lies at a point near k = (0.97, 0.48, −0.5). Here k is in the reciprocal axes of the conventional cell."]}, "run_times": {"relaxation_and_ground_state": ["The learned potential PET-OMat, first guess at the structure, which DFT may not use (14 atoms): 14 s on 4 vCPUs (Intel Xeon).", "r²SCAN+U single point, 12 runs (14 atoms, spin-polarised): from 9 s (48 k-points, light settings) to 31 s (72 k-points, light settings) on 4 vCPUs (AMD EPYC), summing to 4.1 min.", "r²SCAN+U single point, 10 runs (spin-polarised): from 11 s (28 atoms, 36 k-points, light settings) to 24 s (14 atoms, 384 k-points) on 16 vCPUs (AMD EPYC), summing to 2.6 min.", "r²SCAN+U search for the lowest filling of the orbitals, 2 runs (14 atoms, 16 k-points, spin-polarised, light settings): 12 s to 2.2 min each on 4 vCPUs (AMD EPYC).", "r²SCAN+U relaxation, 6 runs (spin-polarised): from 22 s (14 atoms, 5×5×5 k-mesh, 7 steps) to 62 s (14 atoms, 5×5×5 k-mesh, 10 steps) on 16 vCPUs (AMD EPYC), summing to 3.6 min.", "r²SCAN+U single point with band energies, 3 runs (14 atoms, 245 k-points, spin-polarised): from 15 s (bands at 30 k-points) to 29 s (bands at 242 k-points) on 16 vCPUs (AMD EPYC), summing to 60 s.", "Together these used 2.4 vCPU-hours."]}}